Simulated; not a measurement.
{"formula": "BaMg2BiSb", "space_group": "P3m1", "property": "second-order optical susceptibility", "method": {"name": "r²SCAN perturbation theory to third order, for the electrons at low frequency with the ions held, on the structure from r²SCAN+rVV10", "program": "The DFT code, with our own scripts for the figures over directions", "known_error": "In our tests on CdTe, ZnGeP₂, GaAs and ZnO, whose gaps in r²SCAN are under 1.5 eV, the largest entries were 1.2, 1.2, 1.35 and 3.2 times those measured with infrared light (ZnO's by Zu et al., arXiv:2304.14532), and a smaller entry was far rougher."}, "notes": ["The response has local fields but no excitons, and keeps r²SCAN's own gap, which is about 1.2 eV on its k-mesh, though a mesh can miss the band edges.", "d is half of χ⁽²⁾, in Voigt's notation with x along a and z along c. Symmetry, and Kleinman's at low frequency, gives the entries that aren't listed, and all change sign in the inverted crystal.", "A powder's d is Kurtz and Perry's root mean square over orientations, which ignores phase matching. The largest d is a size, without its sign.", "If spin–orbit coupling, which this response leaves out, makes the real gap narrower than r²SCAN's is without it, the electrons' response is probably larger, and if it closes or inverts the gap these values don't hold.", "The tests that give the known error had no compound of Bi.", "The remaining notes are on the crystal's structure and ground state.", "Without spin–orbit coupling, the gap in r²SCAN+rVV10 of a compound of Pb, Bi or Po can be far wider than the real one, as it is in PbTe and Bi₂Te₃.", "With spin–orbit coupling a gap in r²SCAN+rVV10 is usually too narrow, so it needn't be nearer the real one than the gap without."], "structure": {"cell": {"a": 4.817, "c": 8.196}, "sites": [["Ba", "1a", 0, 0, 0], ["Mg", "1b", "1/3", "2/3", 0.3712], ["Mg", "1c", "2/3", "1/3", 0.6168], ["Bi", "1b", "1/3", "2/3", 0.7319], ["Sb", "1c", "2/3", "1/3", 0.2647]], "relaxed_in": "r²SCAN+rVV10", "starting_structure": "a calculated one from the Open Quantum Materials Database"}, "values": {"powder_d_pm_per_V": 7.54, "largest_d_with_pump_and_harmonic_polarised_alike_pm_per_V": 12.2, "light_polarised_for_that_d": "along c", "d_pm_per_V": {"d33": -12.2, "d22": -4.49, "d31": -3.28}, "refractive_indices_for_light_polarised": {"across c": 3.094, "along c": 3.098}, "miller_ratio_pm_per_V": 0.012}, "ground_state": {"method": "r²SCAN+rVV10", "program": "dft", "energy_above_hull_meV_per_atom": 2, "magnetic_order": "none"}, "notes_on_the_results": {"notes": ["Miller's ratio is the powder's d over the cube of the mean linear susceptibility. The run bounds its own numerical error at 0.03 pm/V in an entry of d."]}, "run_times": {"this_property": ["r²SCAN DFPT Raman tensors and χ⁽²⁾ with their ground state (5 atoms, 75 k-points, 1,352-point k-mesh for the density and further k-points of its own for the field's response): 2.8 min on 16 vCPUs (AMD EPYC)."]}}